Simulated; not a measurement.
{"series": "One C atom in each repeat of the asymmetric 52.2° boundary (3 -4 0)/(2 -11 10) (Σ75) of Ir (fcc)", "what_changes": "its site, of which the three lowest are chosen and the rest sampled", "about": "These values are gathered from the members' own records, and the series may have further members that aren't given here. A pair of members is compared in the methods that have both. The methods disagree on it if two put it in opposite orders, each by more than any stated margin, and it's otherwise too close to tell if one is within that margin. Signs are counted likewise. A percentage is null where the mean size is within the margin. Agreement between methods doesn't show that they're right.", "quantities": [{"quantity": "the added specific resistance at 300 K, in fΩ m²", "methods_and_checks": ["Plane-wave DFT, of one flat boundary in a small repeat, which r²SCAN relaxed from learned potentials' proposals. Clean, it has about 0.59 fΩ m² in r²SCAN. A resistance is from the Landauer transmission, and leaves out the perfect crystals' ballistic one. We found no usable measurement of what a known amount of an impurity adds to a boundary's resistance. On elemental metals' clean boundaries this method missed its lab check, as in earlier studies, since real polycrystals resisted up to several times as much. These energies haven't been compared with measurements."], "members": [{"member": "number 1 of a learned potential's 160 sites", "r²SCAN": 0.022, "PBEsol": 0.021, "LAK": 0.024, "PBEsol+SOC": 0.018}, {"member": "number 2 of a learned potential's 160 sites", "r²SCAN": 0.018, "PBEsol": 0.019, "LAK": 0.018, "PBEsol+SOC": 0.017}, {"member": "number 3 of a learned potential's 160 sites", "r²SCAN": 0.002, "PBEsol": 0.002, "LAK": 0.002, "PBEsol+SOC": 0.002}, {"member": "number 19 of a learned potential's 160 sites", "r²SCAN": 0.025, "PBEsol": 0.025, "LAK": 0.027, "PBEsol+SOC": 0.026}, {"member": "number 51 of a learned potential's 160 sites", "r²SCAN": 0.003, "PBEsol": 0.003, "LAK": 0.001, "PBEsol+SOC": 0.008}, {"member": "number 82 of a learned potential's 160 sites", "r²SCAN": 0.021, "PBEsol": 0.021, "LAK": 0.021, "PBEsol+SOC": 0.021}, {"member": "number 113 of a learned potential's 160 sites", "r²SCAN": 0.058, "PBEsol": 0.055, "LAK": 0.062, "PBEsol+SOC": 0.055}, {"member": "number 145 of a learned potential's 160 sites", "note": "The guest moved by 1.2 Å from the potential's site, and may now be at another of this series.", "r²SCAN": 0.031, "PBEsol": 0.031, "LAK": 0.032, "PBEsol+SOC": 0.03}], "agreement": {"margin": 0.009, "all methods": {"on_each_member's_sign": {"agree": 6, "disagree": 0, "too_close_to_tell": 2}, "on_each_pair's_order": {"agree": 17, "disagree": 0, "too_close_to_tell": 11}}, "PBEsol against r²SCAN": {"on_each_member's_sign": {"agree": 6, "disagree": 0, "too_close_to_tell": 2}, "on_each_pair's_order": {"agree": 19, "disagree": 0, "too_close_to_tell": 9}, "mean_difference": -0.000375, "mean_absolute_difference_as_percent_of_the_mean_size": 2.8, "mean_absolute_difference_in_changes_between_members_as_percent_of_their_mean_size": 6.0}, "LAK against r²SCAN": {"on_each_member's_sign": {"agree": 6, "disagree": 0, "too_close_to_tell": 2}, "on_each_pair's_order": {"agree": 19, "disagree": 0, "too_close_to_tell": 9}, "mean_difference": 0.000875, "mean_absolute_difference_as_percent_of_the_mean_size": 6.1, "mean_absolute_difference_in_changes_between_members_as_percent_of_their_mean_size": 10.6}, "PBEsol+SOC against r²SCAN": {"on_each_member's_sign": {"agree": 6, "disagree": 0, "too_close_to_tell": 2}, "on_each_pair's_order": {"agree": 17, "disagree": 0, "too_close_to_tell": 11}, "mean_difference": -0.000375, "mean_absolute_difference_as_percent_of_the_mean_size": 8.3, "mean_absolute_difference_in_changes_between_members_as_percent_of_their_mean_size": 15.7}}}, {"quantity": "the segregation energy from the bulk, in eV for each guest, which favours the boundary if negative", "methods_and_checks": ["Plane-wave DFT, of one flat boundary in a small repeat, which r²SCAN relaxed from learned potentials' proposals. Clean, it has about 0.59 fΩ m² in r²SCAN. A resistance is from the Landauer transmission, and leaves out the perfect crystals' ballistic one. We found no usable measurement of what a known amount of an impurity adds to a boundary's resistance. On elemental metals' clean boundaries this method missed its lab check, as in earlier studies, since real polycrystals resisted up to several times as much. These energies haven't been compared with measurements."], "members": [{"member": "number 1 of a learned potential's 160 sites", "r²SCAN": -1.83, "PBEsol": -1.72, "RPBE": -1.58}, {"member": "number 2 of a learned potential's 160 sites", "r²SCAN": -1.84, "PBEsol": -1.68, "RPBE": -1.59}, {"member": "number 3 of a learned potential's 160 sites", "r²SCAN": -1.72, "PBEsol": -1.66, "RPBE": -1.51}, {"member": "number 19 of a learned potential's 160 sites", "r²SCAN": -1.45, "PBEsol": -1.21, "RPBE": -1.22}, {"member": "number 51 of a learned potential's 160 sites", "r²SCAN": -1.11, "PBEsol": -0.95, "RPBE": -0.92}, {"member": "number 82 of a learned potential's 160 sites", "r²SCAN": -0.91, "PBEsol": -0.66, "RPBE": -0.72}, {"member": "number 113 of a learned potential's 160 sites", "r²SCAN": -0.48, "PBEsol": -0.28, "RPBE": -0.35}, {"member": "number 145 of a learned potential's 160 sites", "note": "The guest moved by 1.2 Å from the potential's site, and may now be at another of this series.", "r²SCAN": -1.27, "PBEsol": -1.19, "RPBE": -1.09}], "agreement": {"margin": 0.1, "all methods": {"on_each_member's_sign": {"agree": 8, "disagree": 0}, "on_each_pair's_order": {"agree": 24, "disagree": 0, "too_close_to_tell": 4}}, "PBEsol against r²SCAN": {"on_each_member's_sign": {"agree": 8, "disagree": 0}, "on_each_pair's_order": {"agree": 24, "disagree": 0, "too_close_to_tell": 4}, "mean_difference": 0.158, "mean_absolute_difference_as_percent_of_the_mean_size": 11.9, "mean_absolute_difference_in_changes_between_members_as_percent_of_their_mean_size": 14.9}, "RPBE against r²SCAN": {"on_each_member's_sign": {"agree": 8, "disagree": 0}, "on_each_pair's_order": {"agree": 25, "disagree": 0, "too_close_to_tell": 3}, "mean_difference": 0.204, "mean_absolute_difference_as_percent_of_the_mean_size": 15.4, "mean_absolute_difference_in_changes_between_members_as_percent_of_their_mean_size": 8.2}}}]}